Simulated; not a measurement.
{"formula": "Y2Mo4O15", "space_group": "P2_1/c", "property": "point defect", "of": {"defect": "Mg on Y's site"}, "method": {"name": "r²SCAN supercell at one k-point, searched from several starting structures in PBEsol, corrected for its size, and set against HSE06's band edges", "program": "VASP 6.6.1, with our DFT code for the band edges and the permittivity, and pydefect 0.10.1 for the correction", "known_error": "Twenty-four acceptors' levels were 0.26 eV from measured ones on average, and mostly too deep, and localised holes were up to 0.8 eV too deep; formation energies were 0.5 eV off for Schottky and Frenkel pairs, nearly all in halides, and a like calculation of neutral oxygen vacancies was 0.8 eV off."}, "notes": ["Charges from +3 to −1 were calculated, in a supercell of 84 atoms whose images lie 11.0 Å apart. There, at one mean-value k-point, away from Γ, VASP relaxed 17 defect structures with PBEsol, and then, with r²SCAN, the best at each charge that the defect held. A relaxation stops, often at its first step in the second functional, once it is predicted to gain under 4 meV more in the first or 8 meV in the second, and that gain is counted. One that runs out of steps may have up to 50 meV left. The size correction (after Kumagai and Oba) uses a static permittivity of 8.0 to 9.1 by axis.", "This Mg has no valence electron left to give once the defect's charge is −1, so at +1 the further holes are on the host's atoms. Only the nearest neighbours are listed, so longer bonds may be left out. In such a compound of Mo, HSE06's gap may be too wide as well as too narrow, and the levels' depths err with it. The edges' error also passes into the formation energies of charged states, and of those with a shallow or localised carrier.", "The remaining notes are on the crystal's structure and ground state.", "In a wide-gap oxide of Ti, V, Nb, Ta, Mo or W, the gap in r²SCAN is typically 0 to 15% below the measured edge of absorption, by our tests."], "caution": "Some of these results are doubtful; see the notes after them.", "structure": {"cell": {"a": 6.818, "b": 9.605, "c": 10.587, "beta": 105.27}, "sites": [["Y", "4e", 0.2892, 0.0231, 0.7246], ["Mo", "4e", 0.1196, 0.0962, 0.1551], ["Mo", "4e", 0.4195, 0.7435, 0.9893], ["O", "2a", 0, 0, 0], ["O", "4e", 0.0523, 0.0292, 0.2914], ["O", "4e", 0.1108, 0.2227, 0.6461], ["O", "4e", 0.2557, 0.6352, 0.3843], ["O", "4e", 0.2814, 0.6529, 0.0821], ["O", "4e", 0.3767, 0.0567, 0.1812], ["O", "4e", 0.3802, 0.168, 0.9006], ["O", "4e", 0.4791, 0.1266, 0.6039]], "relaxed_in": "r²SCAN", "starting_structure": "a measured one from the Crystallography Open Database"}, "values": {"host_band_gap_eV": 4.8, "stable_charges": [1, 0, -1], "transition_levels": [{"charges": "+1/0", "above_valence_band_eV": null, "below_conduction_band_eV": null}, {"charges": "0/-1", "above_valence_band_eV": 1.39, "below_conduction_band_eV": 3.41, "kind": "hole localised at the defect"}], "formation_energy_with_fermi_level_at_valence_band_top_eV": {"+1": 1.78, "0": 2.54, "-1": 3.93}, "formation_energy_with_fermi_level_in_mid_gap_eV": 1.53, "growth_for_these_energies": {"favours_the_defect": "most", "chemical_potentials_from_elements_at_0_K_eV": {"Mg": -5.57, "Y": -9.16}, "in_equilibrium_with": ["O₂ gas at 1000 K and 1 bar", "solid MoO₃ (structure by analogy)", "solid MgMoO₄ from the Materials Project"]}, "unpaired_electrons": {"+1": 0, "0": 1, "-1": 0}, "capture_of_a_carrier": {"charge_before": 0, "captures": "electron", "zero_phonon_line_eV": 3.41, "relaxation_energy_eV": 1.32, "mean_phonon_energy_meV": 70, "huang_rhys_factor": 19.0, "classical_barrier_to_nonradiative_capture_eV": 0.82, "emission_peak_if_radiative_eV": 2.09, "emission_width_at_300_K_eV": 0.76}}, "ground_state": {"method": "r²SCAN", "program": "our DFT code", "energy_above_hull_meV_per_atom": 0, "magnetic_order": "none"}, "notes_on_the_results": {"notes": ["Aligned by the mean electrostatic potential, HSE06's valence-band top lies 0.69 eV below r²SCAN's, and its conduction-band bottom 0.35 eV above r²SCAN's, whose gap is 3.76 eV with the supercell's settings. Unless it is said below, a deep level stays put while those edges move, so its depth changes by that edge's shift.", "The level (+1/0) isn't settled, since if the localised hole comes out too deep, it comes out too near the valence band. The crossing (+1/−1) doesn't depend on that, and lies 1.07 eV above the valence-band top. At the level (0/−1) the hole is localised on a single O (one with 1 Mg and 1 Mo neighbours). Its energy is taken from the orbital that it empties, in the distorted cell with that orbital filled, since r²SCAN would spread it out, and moves with the valence-band top from r²SCAN to HSE06.", "At a charge of −1, it has 7 O at 2.13 to 2.36 Å, where Y had 7 O at 2.26 to 2.36 Å. At a charge of +1, it has 7 O at 2.01 to 2.51 Å, where Y had 7 O at 2.26 to 2.36 Å, and lies 0.5 Å off the site, and one O atom has moved 1.0 Å off its site, and two O have formed a bond of 1.50 Å. At a charge of 0 the defect has the localised hole. 61% of its orbital is on one O, with 25% in all on two more O and 6% on one Mo nearby. The first O's bond to Mo, of 1.72 Å, lengthens by 0.12 Å, and its bond to Mg, of 2.30 Å, lengthens by 0.01 Å.", "At a charge of 0 the defect can capture an electron from the conduction-band bottom, which frees 3.41 eV. The atoms then move, by 3.8 amu^½ Å in mass-weighted distance, and give 1.32 eV to phonons, so the emission peaks at 2.09 eV. Of that relaxation, 0.28 eV is the correction for the cell's size, mostly for the ions' polarisation beyond it. The motion and its forces are only those within the cell. By the forces that set off that motion, the phonons' mean energy is 70 meV, and so the Huang–Rhys factor is 19. That makes the band 0.71 eV wide at half its height in the cold, and 0.76 eV at 300 K. The two states' parabolas cross 0.82 eV up, which is the classical barrier to capture without light. Any error in HSE06's gap passes into these energies. Stiff modes rule the phonons' mean energy, so the Huang–Rhys factor is a lower bound. The electron is taken from its band's edge, though by this method it first traps itself in this crystal, by 0.68 eV, which would lower the zero-phonon line by as much. In our tests in GaN, this method's emission peaks were 0.15 to 0.9 eV too low.", "By this method a hole also traps itself in the perfect crystal, by 0.76 eV, so no more than the rest of its depth binds it to the defect.", "These numbers aren't settled, and are only for information. Counted from the valence-band top, the runs put the level (+1/0) at 0.75 eV.", "O₂ is taken as no richer than at 1000 K and 1 bar, and all else is at 0 K. With the Fermi level less than 0.87 eV below the conduction-band bottom its energy is below zero, so it would form until it had pushed the Fermi level back."]}, "run_times": {"this_property": ["Our DFT code, r²SCAN single point (42 atoms, 20 k-points): 65 s on 4 vCPUs (Intel Xeon Platinum 8259CL).", "Our DFT code, HSE06 single point with band energies (42 atoms, 12 k-points, bands at 2 k-points): 2.4 min on 32 vCPUs (AMD EPYC).", "Our DFT code, r²SCAN single point with band energies (42 atoms, 36 k-points, bands at 4 k-points): 15 s on 16 vCPUs (AMD EPYC).", "Our DFT code, r²SCAN DFPT Γ-point phonons, permittivity and Born charges with their ground state (42 atoms, 20 k-points, further k-points of its own for the field's response): 2.8 min on 16 vCPUs (AMD EPYC).", "pydefect, finite-size charge corrections, 27 runs: 2 to 4 s each on 4 vCPUs (AMD EPYC), summing to 77 s.", "Its runs, timed or not, include those on the perfect crystal, and any on an element, but not those behind its hull of competing phases."]}}